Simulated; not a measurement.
{"formula": "Tl3OsF8", "space_group": "P6_3mc", "property": "refractive index and optical absorption", "method": {"name": "r²SCAN by independent particles, moved to HSE06's gap, without excitons, local fields, phonons or spin–orbit coupling", "program": "dft", "known_error": "We have no test on magnets, and in our tests on 54 other crystals with direct gaps over 1.2 eV, it missed the refractive index measured below the gap by 3% on average."}, "notes": ["In a magnet one shift for all transitions is crude, and those within an ion's own shell, which colour many such crystals, are missing. With Tl, spin–orbit coupling could lower the edge by anything from almost nothing to about 1.2 eV, and no value from this spectrum is corrected for that. If p, d or f levels of Tl and Os form a band edge, spin–orbit coupling mixes them, which can brighten a weak or forbidden transition, though not one that parity forbids.", "Spin–orbit coupling, which is left out, may change the gap and this spectrum.", "The onsets share the error of HSE06's gap. In our one test on a magnet of a 4d or 5d metal HSE06's gap was about 2 eV wider than the measured one, and in 44 magnetic insulators of 3d metals it missed by 0.7 eV on average.", "The remaining notes are on the crystal's structure and ground state.", "With spin–orbit coupling a gap in r²SCAN is usually too narrow, so it needn't be nearer the real one than the gap without.", "The magnetic orders were compared without spin–orbit coupling, which is strong on Os, and can change which is lowest.", "r²SCAN can choose the wrong magnetic order, or give one to a crystal that really has none."], "caution": "Some of these results are doubtful; see the notes after them.", "values": {"refractive_index_at_long_wavelengths": 1.95, "electronic_permittivity": 3.8, "refractive_index_at_589_nm": 1.8, "refractive_index_at_589_nm_by_polarisation": {"across c": 1.78, "along c": 1.88}, "birefringence_at_long_wavelengths": 0.118, "birefringence_at_589_nm": 0.101, "abbe_number": null, "onset_of_direct_absorption_at_1_per_μm_eV": 1.71, "onset_above_band_gap_eV": 0.03, "onset_of_direct_absorption_at_10_per_μm_eV": 1.81, "direct_absorption_at_589_nm_per_μm": 11, "efficiency_of_an_ideal_solar_cell_0.5_μm_thick_by_direct_absorption_percent": 27.3}, "structure": {"cell": {"a": 8.192, "c": 7.37}, "sites": [["Tl", "6c", 0.1567, 0.8433, 0], ["Os", "2b", "1/3", "2/3", 0.4771], ["F", "2a", 0, 0, 0.2693], ["F", "2b", "1/3", "2/3", 0.9783], ["F", "6c", 0.2227, 0.7773, 0.6209], ["F", "6c", 0.4439, 0.5561, 0.3335]], "relaxed_in": "r²SCAN", "starting_structure": "a calculated one from the Alexandria database"}, "ground_state": {"method": "r²SCAN", "program": "dft", "energy_above_hull_meV_per_atom": 40, "magnetic_order": "antiferromagnetic"}, "notes_on_the_results": {"notes": ["Every transition is moved up by 0.78 eV, which makes the least direct gap 1.69 eV, as in HSE06. That is also its band gap, to within 0.02 eV.", "The transition across r²SCAN's least direct gap is weak: its Kane energy 2|p|²/m is 0.01 eV, as a mean over polarisations (0.01 across c and 0.00 along c). That is summed over the 2 transitions within about 0.03 eV of the lowest. No transition at that point up to 3.0 eV higher has a mean Kane energy of 1 eV.", "The polarisations' onsets lie close together: their spread, from where one reaches 1 per μm to where all do, is 0.03 eV.", "Up to 9 eV, the mean ε₂, smoothed by 0.1 eV, has 5 peaks, of which the lowest in energy and the most prominent are 2.1 at 1.9 eV, 1.7 at 5.1 eV, 5.0 at 6.3 eV and 3.8 at 8.0 eV.", "Light of 589 nm lies above the direct gap, so the index there is the real part of a complex one, which we haven't tested and which can change fast with the wavelength. The mean index doesn't rise from 656 nm to 486, where it is 2.09 and 1.86, so it has no Abbe number.", "Sunlight (AM1.5G) offers 23.1 mA/cm² above the band gap of 1.68 eV, of which a film 500 nm thick on a mirror, with no reflection at its front, absorbs 21.5. With only the radiative loss of a perfect absorber with that gap, a film's efficiency would be 27.3%.", "The order of its spins splits polarisations that the given structure makes alike, so the spread of the onsets is unsure, and the birefringence may owe something to that order.", "The remaining notes are on the crystal's structure and ground state.", "The ground state's band edges weren't searched for again with spin–orbit coupling, so its gap with that may be too wide.", "Without a U, the gap in r²SCAN of a compound with moments on an open d shell can be several times too narrow."]}, "run_times": {"this_property": ["HSE06 single point with band energies (48 atoms, 2×2×2 k-mesh, bands at 5 k-points, spin-polarised): 5.2 min on 32 vCPUs (Intel Xeon).", "r²SCAN single point with independent-particle optics (48 atoms, 108 k-points, 411 bands, k·p interpolation between the k-points, spin-polarised): 9.6 min on 16 vCPUs (Intel Xeon).", "r²SCAN single point with independent-particle optics (48 atoms, 108 k-points, 1 k-point for the optics, 85 empty bands, spin-polarised): 16 min on 16 vCPUs (Intel Xeon).", "Together these used 9.7 vCPU-hours."]}}